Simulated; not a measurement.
{"title": "A matched pair for the selective deposition of HfO₂: Hf(NMe₂)₄, with no inhibitor, on H-terminated SiGe and on HfO₂", "precursor": "Hf(NMe₂)₄ [tetrakis(dimethylamido)hafnium]", "series": ["Selective deposition: Hf(NMe₂)₄ [tetrakis(dimethylamido)hafnium], with no inhibitor, on two surfaces. The first is each member in turn, and the second is amorphous HfO₂ with 6.7 OH per nm²"], "method": "Plane-wave PAW DFT, on periodic slabs. Learned potentials quenched any glass and proposed the poses and paths, and r²SCAN+rVV10 refined the lowest, so it gives the structures, bond lengths and charges. The other functionals' energies are single points on those structures, with hybrids only where the slab has a gap. A lower pose or path may exist, and only a few sorts of first reaction were searched.", "known_errors": "Such calculations failed our test of whether they predict a measured selectivity. A kinetic rule, which we fixed beforehand, turned their energies into a call of growth on one surface, on the other, or with no selectivity. It was right for 22 of 50 published cases (44%), where always saying “no selectivity” is right for 25. Of the 25 selective cases it got 6 and had 3 backwards, and it called 9 of the other 25 selective. Where all the functionals agreed it was right for 19 of 38. On 24 further cases it got 11, as does that same guess. This tests the slabs, the energies and that rule together, and says nothing of any one energy's accuracy. The simpler comparisons of rates that are given here weren't tested themselves, and neither they nor the methods' agreement should be read as a forecast of whether or where a film grows. Each surface is one small, ideal patch, which is taken to stay as it is. A rate is that of the most reactive site that was found, however scarce, so a face with few such sites can seem as reactive as one with many. Steps, grain boundaries, dirt, later reactions, the precursor's decomposition in the gas and the growth of nuclei are left out, so a ratio of first steps' rates isn't a film's selectivity. This method's transition states missed our check against measurements: r²SCAN+rVV10 put 18 of 19, mostly of small molecules on silicon and metals, lower against the gas than experiments do, and was off by 0.38 eV on average (76% of their mean size, or 3.7 decades in a rate at 250 °C), and rev-vdW-DF2 by 0.30 eV (59%). A second check judged r²SCAN+rVV10's mean errors by pass marks that we fixed beforehand. Its measurements are mostly of small molecules, and its desorptions mostly of weakly bound ones, near 200 K. The 55 free-energy barriers to desorption from metals were 22% off, mostly too high, which passes, but is no better than guessing one value for all (rev-vdW-DF2 was 30% off, mostly too low, and misses). Without Au and Ag r²SCAN+rVV10's error is 32%, which would miss. The 31 on bare oxides and graphite were 18% off, which passes (rev-vdW-DF2 was 29% off, and misses). The 20 prefactors of desorption were 1.5 decades off, mostly too high, which only just passes, but is no better than guessing one value for all. The 16 free-energy barriers to a first reaction on metals were 26% off, mostly too low, which misses (rev-vdW-DF2 was 26% off, mostly too low, and misses). The 14 free-energy barriers to a layer's decomposition on metals were 51% off, mostly too high, which misses, and is no better than guessing one value for all (rev-vdW-DF2 was 50% off, and misses). The worst was four times too high, in a perfect layer that left its fragments no free site, and 3 more layers gave no value. The 10 chances that a precursor reacts at a collision were 4.2 decades off, too high in 8, which misses, and is no better than guessing one value for all (rev-vdW-DF2 was 4.0 decades off, too high in 8, and misses). About half of those references are our estimates from the dose that saturates a face, whereas the calculation is for its best site. The 12 chances that H₂ or CH₄ reacts at a collision with a metal were 1.6 decades off, too high in 12, which passes (rev-vdW-DF2 was 1.0 decades off, too high in 10, and passes). The 43 full layers' densities were 27% off, which misses. On metals the outcome was right for 42 of 43 molecules that react on heating, and 18 of 27 that leave whole, which misses. Another 5 of its slowest cases hadn't ended. No rate was checked for a precursor of Mo, Ru or Hf, on a native oxide, or for any precursor on a layer. Our H-terminated SiGe(100) is taken to keep all its H, but a dimer's loss of H₂ costs only 1.7 eV on average in r²SCAN+rVV10. So a hot face has some bare dimers, whose reactions are left out, and can outweigh those that are given.", "definitions": "Energies are electronic ones, in eV, with no zero-point term. A binding energy, a top and a reaction energy count from the surface and the molecule apart, and are negative where they lie lower. A reaction's top is its highest saddle, or what stands in for one, and its products may lie higher still. Its barrier is that top above the whole molecule's bound state, as it's given. No barrier was searched between that state and the gas or a path's start, so the desorption barrier is taken as the binding's size. A reaction's values are those of the site where its path was followed, and its product may lie lower at another. A table of the fastest reaction's rates takes each method's own fastest at each temperature. A star marks what is bound to the surface, and ·H a molecule or ligand that has taken up a hydrogen.", "rates": {"about": "Rates are by transition-state theory, from each named method's energies on r²SCAN+rVV10's structures, with a value for each temperature. The spread is the range of the methods' logarithms. rev-vdW-DF2 and optB88-vdW are close kin, so their agreement shows little. Gases are ideal, with their translation, rigid rotation, symmetry number and spin. Calculated vibrations are r²SCAN+rVV10's harmonic ones, of the whole molecule and of the surface's light atoms that it engages. A small imaginary one counts as real, and any under 50 cm⁻¹ is raised to that. Estimated vibrations come from a rule of ours, which turns a gas's rigid motions into soft vibrations and is fitted to calculated ones, so their prefactors are only typical ones. On 919 calculated states, most of them outside that fit, it misses the free energy's thermal part by 12% on average (about 13-fold in a rate at 280 °C), and by far more with bulky ligands, so it's shifted to match a like calculated state where there is one. Every site is taken to cover 0.2 nm², to match the calculated one, to ignore its neighbours and to trap each molecule that strikes it while it's empty. Desorption follows from that by detailed balance. “At once” marks a constant over kT/h, about 10¹³ s⁻¹, where this theory fails and no spread is given. A reaction's rate is how fast an unreacted site is converted for good, if that were its only reaction. A product can fall back until its by-product leaves, or until a further step uses it up, which is assumed to take a second. Only the time that a site spends unreacted is counted, so a rate can exceed that step's. The rate includes the wait for a molecule, so it can't exceed the collisions, and methods that all reach that limit may still differ on the barrier. Tunnelling, other conformers and a weakly bound molecule's free gliding are left out, so the spread isn't the whole error. These are single steps on an ideal face, and not rates of growth.", "celsius": [150, 250, 350], "pressures_Pa": {"precursor": 10}}, "surfaces": {"H-terminated SiGe": {"is": "Si₀.₅Ge₀.₅(100)-(2×1), with one H on each dimer atom", "note": "The alloy is one random arrangement, with each layer half Ge and every dimer Si–Ge, whereas Ge gathers at a real face.", "slab's_band_edges_from_the_vacuum_eV": {"r²SCAN+rVV10": {"highest_filled": -5.06, "lowest_empty": -3.38}, "HSE06-D3(BJ)": {"highest_filled": -5.27, "lowest_empty": -3.2}}}, "HfO₂": {"is": "amorphous HfO₂ with 6.7 OH per nm²", "note": "This is one patch of 1.2 nm² of one glass, whose sites differ from each other and from other patches'.", "slab's_band_edges_from_the_vacuum_eV": {"r²SCAN+rVV10": {"highest_filled": -5.69, "lowest_empty": -1.4}, "HSE06-D3(BJ)": {"highest_filled": -6.39, "lowest_empty": -1.07}}}}, "precursor_on_the_clean_surfaces": {"H-terminated SiGe": {"cell": "1.22 nm², 80 atoms before the gas, 2×2 k-points and 510 eV", "whole_molecule": {"held_by": "no bond or hydrogen bond, going by distances", "shortest_distances_Å": {"its Hf to the face's H": 3.1}, "binding_energy_eV": {"r²SCAN+rVV10": -0.69, "rev-vdW-DF2": -0.63, "optB88-vdW": -0.87, "HSE06-D3(BJ)": -0.83, "ωB97M-V": -0.81, "spread": "0.24 eV (35%)"}, "vibrations": "calculated", "desorption": {"log10_rate_constant_per_second": {"r²SCAN+rVV10": [11.9, "at once", "at once"], "rev-vdW-DF2": [12.6, "at once", "at once"], "optB88-vdW": [9.8, 11.6, 12.7], "HSE06-D3(BJ)": [10.2, 11.9, 13.0], "ωB97M-V": [10.5, 12.1, "at once"], "spread": [2.8, null, null]}}}, "fastest_reaction_by_r²SCAN+rVV10_at_250_C": {"equation": "Ge–H* + Hf(NMe₂)₄ → Ge–Hf(NMe₂)₃* + HNMe₂", "sort": "exchange of its NMe₂ with the face's Ge–H", "lengths_at_its_top_Å": {"Ge–H, parting": 1.76, "H–N, forming": 1.43, "Hf–Ge, forming": 4.36}, "barrier_eV": {"r²SCAN+rVV10": 0.3, "rev-vdW-DF2": 0.25, "optB88-vdW": 0.29, "HSE06-D3(BJ)": 0.33, "ωB97M-V": 0.55, "spread": "0.30 eV (100%)"}, "the_same_with_the_product_settled_to_a_lower_form_which_the_rates_do_not_use_eV": {"r²SCAN+rVV10": -0.46, "rev-vdW-DF2": -0.45, "optB88-vdW": -0.59, "HSE06-D3(BJ)": -0.74, "ωB97M-V": -0.55, "spread": "0.29 eV (63%)"}, "desorption_barrier_of_the_by_product_eV": {"r²SCAN+rVV10": 0.73, "rev-vdW-DF2": 0.64, "optB88-vdW": 0.73, "HSE06-D3(BJ)": 0.62, "ωB97M-V": 0.73, "spread": "0.11 eV (15%)"}, "vibrations": "calculated"}, "log10_rate_of_the_fastest_reaction_per_site_per_second": {"r²SCAN+rVV10": [1.3, 0.6, 0.1], "rev-vdW-DF2": [1.1, 0.4, 0.0], "optB88-vdW": [3.4, 2.3, 1.6], "HSE06-D3(BJ)": [2.6, 1.6, 0.9], "ωB97M-V": [-0.3, -0.7, -1.0], "spread": [3.7, 3.0, 2.6]}, "other_reactions": [{"equation": "Si–H* + Hf(NMe₂)₄ → Si–Hf(NMe₂)₃* + HNMe₂", "doubts": ["Some of these results are doubtful; see the notes after them."], "notes_on_the_results": {"doubts": ["Another proposed path, which might be lower, came to nothing in DFT."]}}, {"equation": "Si–H* + Hf(NMe₂)₄ → Si–NMe₂* + HfH(NMe₂)₃", "doubts": ["Its top is the highest structure on the lowest way through all that DFT's search calculated, and may be no true saddle.", "Some of these results are doubtful; see the notes after them."], "notes_on_the_results": {"doubts": ["A stretch of that way, between two like minima, has no located saddle, and a higher one may lie there."]}}]}, "HfO₂": {"cell": "1.19 nm², 105 atoms before the gas, 1×1 k-points and 540 eV", "doubts": ["Some of these results are doubtful; see the notes after them."], "whole_molecule": {"held_by": "1 bond between its Hf and the face's O, 1 bond between its N and the face's Hf and 1 hydrogen bond between its N and the face's H", "shortest_distances_Å": {"its Hf to the face's O": 2.13, "its N to the face's Hf": 2.33, "its N to the face's H": 1.88}, "its_most_stretched_bond": "Hf–N, by 11%", "bader_charge_of_the_bound_molecule_e": 0.07, "binding_energy_eV": {"r²SCAN+rVV10": -2.19, "rev-vdW-DF2": -1.83, "optB88-vdW": -2.14, "HSE06-D3(BJ)": -2.18, "ωB97M-V": -2.24, "spread": "0.41 eV (19%)"}, "vibrations": "calculated", "desorption": {"log10_rate_constant_per_second": {"r²SCAN+rVV10": [-2.5, 2.2, 5.5], "rev-vdW-DF2": [1.7, 5.7, 8.3], "optB88-vdW": [-1.9, 2.7, 5.9], "HSE06-D3(BJ)": [-2.4, 2.3, 5.5], "ωB97M-V": [-3.2, 1.7, 5.0], "spread": [4.9, 4.0, 3.3]}}}, "fastest_reaction_by_r²SCAN+rVV10_at_250_C": {"equation": "O–H* + Hf(NMe₂)₄ → O–Hf(NMe₂)₃* + HNMe₂", "doubts": ["Some of these results are doubtful; see the notes after them."], "sort": "exchange of its NMe₂ with the face's O–H", "lengths_at_its_top_Å": {"O–H, parting": 1.1, "H–N, forming": 1.5, "Hf–O, forming": 2.56}, "barrier_eV": {"r²SCAN+rVV10": 0.13, "rev-vdW-DF2": 0.16, "optB88-vdW": 0.12, "HSE06-D3(BJ)": 0.13, "ωB97M-V": 0.11, "spread": "0.05 eV (38%)"}, "desorption_barrier_of_the_by_product_eV": {"r²SCAN+rVV10": 1.08, "rev-vdW-DF2": 0.94, "optB88-vdW": 1.08, "HSE06-D3(BJ)": 0.92, "ωB97M-V": 1.17, "spread": "0.25 eV (23%)"}, "vibrations": "calculated and estimated", "notes_on_the_results": {"doubts": ["Another proposed path, which might be lower, came to nothing in DFT."]}}, "log10_rate_of_the_fastest_reaction_per_site_per_second": {"r²SCAN+rVV10": [4.1, 4.1, 4.0], "rev-vdW-DF2": [4.1, 4.1, 3.9], "optB88-vdW": [4.1, 4.1, 4.0], "HSE06-D3(BJ)": [4.1, 4.1, 4.0], "ωB97M-V": [4.1, 4.1, 4.0], "spread": [0.0, 0.0, 0.1]}, "other_reactions": [{"equation": "Hf(NMe₂)₄ → HfC₈H₂₄N₄(H)*, with what it took from the face in brackets", "no_result": "DFT followed it, but its top, its product or its rate was unsound, so its values are left out. As calculated it wasn't clearly faster than those that are given, though it might be."}, {"equation": "Hf(NMe₂)₄ → Hf(NMe₂)₃* + NMe₂*", "no_result": "DFT followed it, but its top, its product or its rate was unsound, so its values are left out. As calculated it wasn't clearly faster than those that are given, though it might be."}], "notes_on_the_results": {"doubts": ["The face has rearranged under the bound molecule, in that 1 of its Hf–O bonds parted. The binding includes that, and no barrier to it was searched for."]}}}, "comparison": {"about": "These are calculated steps on ideal slabs, and no forecast of whether or where a film grows, even where the methods agree. A rule that we built on such steps called 22 of 50 published cases of selective deposition rightly (44%), where always saying “no selectivity” gets 25. What follows comes from the same states as the rates above. The precursor's uptake is how often an empty site gains it for at least a second. Where the bound molecule stays that long, every collision is assumed to count, less any that a calculated saddle before that state turns back. Otherwise it's the collisions times the chance of its likeliest reaction that leaves its central atom there. It has a range where a product can fall back or carry that atom off, or where the whole molecule, if it ignored its neighbours, would fill most sites but leaves within a second, as the further step that uses that state up takes a second or no time. Where r²SCAN+rVV10 has a by-product leave within that second, its calculated exit is the further step, and gives no range.", "log10_of_the_precursor's_uptake_on_H-terminated SiGe_over_that_on_HfO₂": {"r²SCAN+rVV10": [-2.8, -3.5, -4.0], "rev-vdW-DF2": [-3.0, -3.7, -3.9], "optB88-vdW": [-0.7, -1.8, -2.5], "HSE06-D3(BJ)": [-1.6, -2.5, -3.1], "ωB97M-V": [-4.4, -4.8, -5.0], "spread": [3.7, 3.0, 2.5]}, "at_250_C": "By r²SCAN+rVV10, on H-terminated SiGe the precursor is taken up by reacting (Ge–H* + Hf(NMe₂)₄ → Ge–Hf(NMe₂)₃* + HNMe₂), at about 10^1 s⁻¹. On H-terminated SiGe every H is taken to stay, but some may leave as H₂ at this temperature, and the uptake at the freed atoms, which is left out, could be far faster and so overturn any lead of the other face's. On HfO₂ the precursor is taken up by reacting (O–H* + Hf(NMe₂)₄ → O–Hf(NMe₂)₃* + HNMe₂), at about 10^4 s⁻¹. Its calculated uptake is at least tenfold faster on HfO₂ by all 5 methods. It's over 1 s⁻¹ on both by r²SCAN+rVV10, rev-vdW-DF2, optB88-vdW and HSE06-D3(BJ)."}, "run_times": {"about": "Measured hours of all the calculations that this pair draws on, most of which other records share. A card is a GPU.", "programs": ["dft", "dft", "PET-MAD-S 1.6.0", "dft-python", "simple-dftd3 1.7"], "r²SCAN+rVV10": {"core_hours": 642.82}, "rev-vdW-DF2": {"core_hours": 13.91}, "optB88-vdW": {"core_hours": 13.24}, "HSE06-D3(BJ)": {"core_hours": 60.59, "card_hours": 0.07}, "ωB97M-V": {"core_hours": 343.76, "card_hours": 0.15}, "searches, and other runs": {"core_hours": 262.12, "card_hours": 0.23}}}